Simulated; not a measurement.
{"formula": "Ba4CaS5", "space_group": "R-3m", "property": "surface energy and band edges", "of": {"face": "(1 0 -1 7)", "termination": "half a plane of Ca, with S at 0.47 Å beneath it as cut"}, "method": {"name": "r²SCAN+rVV10 on a slab, with HSE06 for the band edges that are marked so", "program": "dft", "known_error": "In our tests on ten faces, ionisation energies were on average 0.4 eV off in HSE06 and 0.8 in r²SCAN, and up to 1.1 and 1.7 too low (MgO), and seven faces' affinities 0.3 and 0.4 eV off on average, and up to 0.9 and 1.2; the surface energy is untested."}, "notes": ["The band edges are the crystal's own, and leave out the face's states in the gap.", "The cut leaves half of one plane on each side, and a face that ends in a whole plane can have very different values.", "The cut breaks 9.0 Ba–S (3.17 Å) and 3.4 Ca–S (2.96 Å) bonds per nm², for the two new faces together.", "The slab is bare and stoichiometric. A learned potential (PET-OMat) chose its cut and starting positions, from which r²SCAN+rVV10 relaxed it, with its middle held. A reconstruction may have been missed.", "The remaining notes are on the crystal's structure and ground state.", "The gap in r²SCAN+rVV10 is typically 20 to 30% too narrow, by our tests."], "structure": {"cell": {"a": 4.413, "c": 54.338}, "sites": [["Ba", "6c", 0, 0, 0.2014], ["Ba", "6c", 0, 0, 0.3959], ["Ca", "3a", 0, 0, 0], ["S", "3b", 0, 0, 0.5], ["S", "6c", 0, 0, 0.0973], ["S", "6c", 0, 0, 0.3054]], "relaxed_in": "r²SCAN+rVV10", "starting_structure": "a calculated one from the Alexandria database", "slab": {"atoms": 100, "thickness_A": 17.1, "surface_cell": {"a": 8.83, "b": 20.31, "gamma": 96.2}}}, "values": {"surface_energy_J_per_m2": 0.61, "ionisation_energy_eV": 4.44, "electron_affinity_eV": 2.03, "ionisation_energy_hse06_eV": 4.77, "electron_affinity_hse06_eV": 1.74, "gap_at_face_eV": 2.24, "filled_surface_states_above_valence_top_eV": 0.17, "tensile_surface_stress_averaged_over_directions_N_per_m": 0.1, "outer_atoms_move_out_from_slab_middle_A": {"Ca": -0.56}}, "ground_state": {"method": "r²SCAN+rVV10", "program": "dft", "energy_above_hull_meV_per_atom": 33, "magnetic_order": "none"}, "notes_on_the_results": {"notes": ["Another cut of this face gives 0.62 J/m²."]}, "run_times": {"this_property": ["The learned potential PET-OMat, first guess at the structure, which DFT may not use (10 atoms): 8 s on 4 vCPUs (Intel Xeon).", "The learned potential PET-OMat, screening and relaxations of candidate slabs, 3 runs (at most 128 atoms): from 35 s (1 face) to 3.5 min (14 faces) on 16 vCPUs (Intel Xeon), summing to 5.2 min.", "r²SCAN+rVV10 relaxation in a fixed cell, 10 runs (cell with vacuum): from 19 s (30 atoms, 4 k-points, 5 steps) to 75 s (100 atoms, 2 k-points, 5 steps) on 16 vCPUs, summing to 6.9 min.", "r²SCAN+rVV10 single point, 15 runs: from 10 s (20 atoms, 42 k-points) to 92 s (100 atoms, 6 k-points, cell with vacuum) on 16 vCPUs, summing to 7.7 min.", "r²SCAN+rVV10 single point, 4 runs: from 13 s (10 atoms, 40 k-points) to 43 s (30 atoms, 3 k-points, cell with vacuum) on 4 vCPUs (Intel Xeon), summing to 95 s.", "r²SCAN+rVV10 single point with band energies, 5 runs (cell with vacuum): from 89 s (60 atoms, 5 k-points, bands at 15 k-points) to 3.8 min (100 atoms, 6 k-points, bands at 11 k-points) on 16 vCPUs, summing to 12 min.", "r²SCAN+rVV10 single point with band energies (10 atoms, 25 k-points, bands at 1 k-point): 8 s on 4 vCPUs (Intel Xeon).", "HSE06 single point with band energies (10 atoms, 25 k-points, bands at 1 k-point): 10 s on 16 vCPUs (AMD EPYC).", "HSE06 single point, 5 runs (cell with vacuum): from 41 s (30 atoms, 3 k-points) to 2.2 min (60 atoms, 2 k-points) on 16 vCPUs, summing to 6.8 min.", "Together these used 11 vCPU-hours.", "These runs were for 5 cuts of its faces together."]}}